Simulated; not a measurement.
{"reaction": "[Cd(H₂O)₇]²⁺ + C₃H₄N₂ ⇌ [Cd(C₃H₄N₂)(H₂O)₅]²⁺ + 2 H₂O", "what": "Binding of C₃H₄N₂, to give Cd(II) with 1 × pyrazole, at a net charge of +2", "ligand": {"name": "pyrazole", "as_a_neutral_molecule": "C₃H₄N₂", "SMILES_without_its_movable_protons,_and_with_its_donors_numbered": "c1cc[n-:1][n:2]1"}, "about": "An equilibrium in water at 25 °C and infinite dilution, of the sort that decides what wet etches, cleans and polishes dissolve and keep in solution. A complex here has one central atom, and is given in its lowest form found, with whatever number of bound waters that has. Ions and ligands are crossed to fill series, so many of these species would really precipitate, polymerise or react further, or form too slowly to be seen, and none of that is considered.", "series": ["Binding of C₃H₄N₂, to give M(II) with 1 × pyrazole, at a net charge of +2", "Binding of L, with a charge of 0, to give Cd(II) with 1 × L, at a net charge of +2", "Binding of C₃H₄N₂, to give Cd(II) with n × pyrazole, at a net charge of +2"], "method": {"solvent": "There are two models of the water, both inside a continuum. The fuller one gives each solute 12 explicit outer waters, beyond any that are bound to its centre. The other has no outer waters. The continuum has no hydrogen bonds, and hydrates small or highly charged ions too weakly, so without outer waters a reaction that neutralises charge is often too favourable by many powers of ten.", "structures": "The learned potential OrbMol-v2, with a cheap continuum and corrections from DFT, searched the number of bound waters, the donors, the protons' places, the shape and the conformation. The lowest forms were then relaxed in B3LYP-D4 by PySCF, in C-PCM water with SMD's radii, with def2-SVP on H to F, def2-TZVP on heavier atoms (less the main groups' f functions), and diffuse functions on N, chalcogens and halogens. They were ranked by their free energy in ωB97M-V, the main method, less 8 kJ/mol for each bound water, which is our estimate of its gain from outer waters. The lowest was given outer waters, as were any close second and any likely form with one or two more bound waters, which may last only among outer ones. The lowest of those was then taken, by that method and the potential's vibrations, or by DFT's own where those were in doubt. It's used in every method. The model with no outer waters uses the form from which that cluster was begun, which needn't be its own lowest. Except under its clusters, a species is described below as it is with no outer waters.", "outer_waters": "The learned potential searched about 250 arrangements of the outer waters on that form, and B3LYP-D4 relaxed the whole of the likeliest cluster in which the solute keeps its protons and ligands. Its vibrations are from one-sided differences of DFT's forces, less the potential's estimate of their anharmonic error. A solute X has the chemical potential of X(H₂O)₁₂, less that of (H₂O)₁₂ at a twelfth of the liquid's concentration. One minimum so stands for the liquid's many arrangements. Bound waters may come off as it relaxes, which leaves more than 12 outer ones, and those further ones are subtracted at water's own chemical potential. The solute's conformation isn't searched again among the waters, so it may keep an inner hydrogen bond that they would really open. A free ligand, or an ion with only water's ligands, usually has the mean of two or three independent searches. Any CCSD(T) value with outer waters is ωB97M-V's, plus what CCSD(T) changes in the reaction without them, in which each proton is for this counted as H₃O⁺ less H₂O. There is none if a species has another form among the waters.", "free_energies": "All methods share the terms for nuclear motion: a rigid rotor with B3LYP-D4's unscaled harmonic vibrations, from differences of its forces, with Grimme's free-rotor entropy for modes under about 100 cm⁻¹. Small imaginary wavenumbers, which waters' nearly free turns often give, count as real. The terms include the spin's multiplicity and the symmetry number, which for a complex and its clusters is that of its donors on the nearest ideal polyhedron, halved if it's chiral and its ligand isn't. A linear complex has the whole molecule's, if that is larger. Other forms, conformers and orbital degeneracy aren't counted. Solutes are at 1 mol/L, and water is the pure liquid.", "energies": "Final energies are single points by PySCF, in the def2-TZVPD basis with density fitting, in SMD's continuum of water at 25 °C, with SMD18's radii for Br and I and at least 2 Å for each metal. Elements past Kr have def2's scalar-relativistic core potentials, and there is no other relativity, no spin–orbit coupling and no counterpoise correction. The second continuum is C-PCM, with 1.2 times the van der Waals radii (1.32 Å for H, and at least 2.4 Å for metals) and no surface tensions. The values in a vacuum are on the same structures. There most ions with two or more negative charges don't bind their last electrons, which only the basis holds in. CCSD(T) is a composite estimate of its basis limit in a vacuum, with ωB97M-V's solvation energy added: Hartree–Fock in quadruple zeta, MP2's correlation extrapolated from triple and quadruple zeta (both by PySCF), and Psi4's DLPNO-CCSD(T) less its local MP2 in triple zeta, with its normal cut-offs, but for a tight one on pairs and looser ones on triples. The bases are jun-cc-pV(n+d)Z for H, B to F and Al to Cl, cc-pwCVnZ for the d block, and aug-cc-pwCVnZ less its highest diffuse shell for the heavier p block, with core potentials from Cu on. The d block's outer cores and the heavier p block's d shells are correlated, and other cores are frozen. On 14 small reactions of ours, the local approximation was 0.014 eV (0.6% of their mean size) from canonical CCSD(T) on average, and at most 0.04 eV (3%), and bound every complex a little too weakly.", "water": "With outer waters, a water molecule's chemical potential is the step from (H₂O)₁₂ to (H₂O)₁₃, by the means of about 16 searches of each. Without them, it's that of one molecule in the continuum, at 55.34 mol/L.", "properties": "Charges, spins and Wiberg's bond orders are of ωB97M-V's orbitals in SMD, in intrinsic atomic orbitals that are built on the free atoms' Hartree–Fock orbitals. The frontier levels are that calculation's too, where the lowest empty one is often a diffuse state, and the dipole is about the centre of mass.", "tests": "Of 464 species that were searched again with twice the starts, 13 came out over 14 kJ/mol lower with outer waters, which is 2.5 powers of ten in a constant, and 13 as much higher. The largest fall was 25 kJ/mol. Of 925 searches of outer waters on ions that had several, 1 ended over 25 kJ/mol above their middle one, or the lower of two. Such a stray is left out, but wouldn't be noticed in a complex with a ligand, which nearly always has only one. In 189 reactions with no outer waters, ωB97M-V/def2-QZVPPD was 2.9 kJ/mol from the main method on average (4.2% of their free energies' mean size). In 189 reactions with no outer waters, ωB97M-V by Psi4 was 0.9 kJ/mol from the main method on average (1.3% of their free energies' mean size).", "runs": "The runs below include those on rival forms, whose warnings needn't apply to the forms that are used."}, "results": [{"model": "with 12 outer waters", "equation": "[Cd(H₂O)₇]²⁺ + C₃H₄N₂ ⇌ [Cd(C₃H₄N₂)(H₂O)₅]²⁺ + 2 H₂O", "known_error": "Against 553 binding constants that were measured, or follow from measured constants, ωB97M-V's values with 12 outer waters were 2.5 powers of ten off on average (50% of their mean size), with a mean error of +1.8. The other methods' average misses were: PBE0-D3(BJ) 3.3, r²SCAN-D4 2.9, CCSD(T) 2.5 (on 131). Between like-charged cases that differ only in the ion or the ligand, the 2741 changes were off by 67% of their measured mean size, and 92% of the 1754 of a power of ten or more had the right sign. Within one oxidation state, the 2708 changes were off by 67% of their measured mean size, and 92% of the 1736 of a power of ten or more had the right sign. The check of ωB97M-V, whose marks were 2 powers of ten, 50% and 85%, was missed. For the 270 with a ligand that we class, like this one, as binding by one donor, the mean error was +0.3, with a standard deviation of 1.9. For the 78 with this case's charges, the mean error was +2.4, with a standard deviation of 1.8. For the 25 with this ion, the mean error was +1.1, with a standard deviation of 2.6. Too few have this ligand to give an error for those.", "scatter": "Independent searches of one solute's outer waters scatter by about 6 kJ/mol, which here is a standard deviation of about 1.4 in the value.", "log₁₀ K of binding": {"ωB97M-V": 3.2, "PBE0-D3(BJ)": 5.5, "r²SCAN-D4": 3.4, "CCSD(T)": 4.1}, "agreement": "The 4 methods agree in sign, and span 2.3, or 72% of ωB97M-V's value. They share the structures and the model of the water, whose errors aren't in that spread."}, {"model": "with no outer waters", "equation": "[Cd(H₂O)₇]²⁺ + C₃H₄N₂ ⇌ [Cd(C₃H₄N₂)(H₂O)₅]²⁺ + 2 H₂O", "known_error": "Against 553 binding constants that were measured, or follow from measured constants, ωB97M-V's values with no outer waters were 9.3 powers of ten off on average (185% of their mean size), with a mean error of +9.3. The other methods' average misses were: PBE0-D3(BJ) 10.0, r²SCAN-D4 10.1, LC-ωPBE-D3(BJ) 10.4, CCSD(T) 9.1 (on 188). Between like-charged cases that differ only in the ion or the ligand, the 2741 changes were off by 121% of their measured mean size, and 93% of the 1754 of a power of ten or more had the right sign. Within one oxidation state, the 2708 changes were off by 120% of their measured mean size, and 93% of the 1736 of a power of ten or more had the right sign. The check of ωB97M-V, whose marks were 2 powers of ten, 50% and 85%, was missed. For the 270 with a ligand that we class, like this one, as binding by one donor, the mean error was +6.9, with a standard deviation of 5.1. For the 78 with this case's charges, the mean error was +4.3, with a standard deviation of 3.5. For the 25 with this ion, the mean error was +6.9, with a standard deviation of 4.5. Too few have this ligand to give an error for those.", "log₁₀ K of binding": {"ωB97M-V": 2.3, "PBE0-D3(BJ)": 3.8, "r²SCAN-D4": 1.6, "LC-ωPBE-D3(BJ)": 4.4, "CCSD(T)": 3.2}, "agreement": "The 5 methods agree in sign, and span 2.8, or 122% of ωB97M-V's value. They share the structures and the model of the water, whose errors aren't in that spread.", "in_another_continuum": {"ωB97M-V in C-PCM": 3.4}}], "free_energy's_parts_kJ_per_mol": {"ωB97M-V energy in a vacuum": -42.6, "ωB97M-V SMD solvation": 35.0, "B3LYP-D4 nuclear motion, with spin and symmetry": -5.6, "total with no outer waters": -13.2, "ωB97M-V change to the model with outer waters": -4.9, "total with 12 outer waters": -18.1}, "species": [{"species": "[Cd(H₂O)₇]²⁺", "spin": "singlet", "coordination_number": 7, "shape": "capped trigonal prismatic", "bonds_to_the_centre": [{"donor": "H₂O", "B3LYP-D4_lengths_Å": [2.363, 2.377, 2.39, 2.394, 2.402, 2.414, 2.434], "ωB97M-V_bond_orders": [0.1, 0.1, 0.09, 0.09, 0.09, 0.09, 0.08]}], "ωB97M-V_charges_e": {"Cd": 1.61, "H₂O, on average": 0.06}, "most_positive_proton": {"on": "O", "ωB97M-V_charge_e": 0.429, "B3LYP-D4_bond_length_Å": 0.971}, "ωB97M-V_levels_eV": {"highest filled": -11.826, "lowest empty": 0.205}, "ωB97M-V_dipole_D": 5.0, "ωB97M-V_SMD_solvation_energy_kJ_per_mol": -905.4, "CCSD_T1_diagnostic": 0.0099, "B3LYP-D4_zero_point_energy_kJ_per_mol": 440.9, "B3LYP-D4_symmetric_stretch_of_the_bonds_to_the_centre_cm⁻¹": 290, "symmetry_number": 2, "searched": {"relaxations by the learned potential": 264, "constitutions ranked by DFT": 12, "forms that DFT began to relax": 7}, "other_forms": [{"form": "[Cd(H₂O)₆]²⁺", "spin": "singlet", "shape": "octahedral", "donors": {"H₂O": 6}, "free_energy_above_it_with_no_outer_waters_kJ_per_mol": {"ωB97M-V": -4.4, "PBE0-D3(BJ)": -9.8, "r²SCAN-D4": -1.4, "LC-ωPBE-D3(BJ)": -11.4}}, {"form": "[Cd(H₂O)₅]²⁺", "spin": "singlet", "shape": "trigonal bipyramidal", "donors": {"H₂O": 5}, "free_energy_above_it_with_no_outer_waters_kJ_per_mol": {"ωB97M-V": 10.3, "PBE0-D3(BJ)": 2.7, "r²SCAN-D4": 17.3, "LC-ωPBE-D3(BJ)": -0.6}}], "forms_compared_with_outer_waters": {"about": "Each is from its own search, and as DFT left it. Their free energies are by ωB97M-V and the learned potential's vibrations, and are unsure by about 10 kJ/mol. ", "forms": [{"form": "[Cd(H₂O)₇]²⁺", "spin": "singlet", "shape": "capped trigonal prismatic", "donors": {"H₂O": 7}, "free_energy_kJ_per_mol": 0}, {"form": "[Cd(H₂O)₆]²⁺", "spin": "singlet", "shape": "octahedral", "donors": {"H₂O": 6}, "free_energy_kJ_per_mol": 0}]}, "its_clusters_with_outer_waters": [{"hydrogen_bonds_given_to_the_outer_waters": 13, "hydrogen_bonds_taken_from_them": 3, "ωB97M-V_charge_on_them_e": 0.59, "B3LYP-D4_bonds_to_the_centre_Å": {"H₂O": [2.393, 2.398, 2.408, 2.408, 2.417, 2.456, 2.457]}, "ωB97M-V_chemical_potential_less_that_with_no_outer_waters_kJ_per_mol": -9.7}, {"hydrogen_bonds_given_to_the_outer_waters": 14, "hydrogen_bonds_taken_from_them": 4, "ωB97M-V_charge_on_them_e": 0.58, "B3LYP-D4_bonds_to_the_centre_Å": {"H₂O": [2.386, 2.4, 2.403, 2.42, 2.434, 2.437, 2.493]}, "ωB97M-V_chemical_potential_less_that_with_no_outer_waters_kJ_per_mol": -15.1}]}, {"species": "C₃H₄N₂", "spin": "singlet", "the_ligands'_movable_protons_are_on": {"ring N": 1}, "most_positive_proton": {"on": "N", "ωB97M-V_charge_e": 0.366, "B3LYP-D4_bond_length_Å": 1.018}, "ωB97M-V_most_negative_donor's_charge_e": -0.34, "ωB97M-V_levels_eV": {"highest filled": -9.419, "lowest empty": 1.356}, "ωB97M-V_dipole_D": 3.29, "ωB97M-V_SMD_solvation_energy_kJ_per_mol": -28.4, "CCSD_T1_diagnostic": 0.012, "B3LYP-D4_zero_point_energy_kJ_per_mol": 186.8, "symmetry_number": 1, "searched": {"relaxations by the learned potential": 132, "constitutions ranked by DFT": 1, "forms that DFT began to relax": 1}, "its_clusters_with_outer_waters": [{"hydrogen_bonds_given_to_the_outer_waters": 1, "hydrogen_bonds_taken_from_them": 2, "ωB97M-V_charge_on_them_e": -0.06, "ωB97M-V_chemical_potential_less_that_with_no_outer_waters_kJ_per_mol": 16.0}, {"hydrogen_bonds_given_to_the_outer_waters": 1, "hydrogen_bonds_taken_from_them": 2, "ωB97M-V_charge_on_them_e": -0.07, "ωB97M-V_chemical_potential_less_that_with_no_outer_waters_kJ_per_mol": 16.1}, {"hydrogen_bonds_given_to_the_outer_waters": 1, "hydrogen_bonds_taken_from_them": 2, "ωB97M-V_charge_on_them_e": -0.06, "ωB97M-V_chemical_potential_less_that_with_no_outer_waters_kJ_per_mol": 13.5}]}, {"species": "[Cd(C₃H₄N₂)(H₂O)₅]²⁺", "spin": "singlet", "coordination_number": 6, "shape": "octahedral", "opposite_each_other": ["H₂O and H₂O", "H₂O and H₂O", "H₂O and ring N of C₃H₄N₂"], "bonds_to_the_centre": [{"donor": "ring N of C₃H₄N₂", "B3LYP-D4_lengths_Å": [2.259], "ωB97M-V_bond_orders": [0.18]}, {"donor": "H₂O", "B3LYP-D4_lengths_Å": [2.335, 2.346, 2.362, 2.364, 2.406], "ωB97M-V_bond_orders": [0.11, 0.1, 0.1, 0.1, 0.08]}], "ωB97M-V_charges_e": {"Cd": 1.58, "C₃H₄N₂": 0.1, "H₂O, on average": 0.06}, "the_ligands'_movable_protons_are_on": {"ring N": 1}, "most_positive_proton": {"on": "O", "ωB97M-V_charge_e": 0.433, "B3LYP-D4_bond_length_Å": 0.971}, "ωB97M-V_levels_eV": {"highest filled": -9.891, "lowest empty": 0.267}, "ωB97M-V_dipole_D": 10.89, "ωB97M-V_SMD_solvation_energy_kJ_per_mol": -837.2, "CCSD_T1_diagnostic": 0.0113, "B3LYP-D4_zero_point_energy_kJ_per_mol": 505.3, "symmetry_number": 4, "searched": {"relaxations by the learned potential": 528, "constitutions ranked by DFT": 31, "forms that DFT began to relax": 10}, "other_forms": [{"form": "[Cd(C₃H₄N₂)(H₂O)₆]²⁺", "spin": "singlet", "shape": "pentagonal bipyramidal", "donors": {"ring N of C₃H₄N₂": 1, "H₂O": 6}, "the_ligands'_movable_protons_are_on": {"ring N": 1}, "free_energy_above_it_with_no_outer_waters_kJ_per_mol": {"ωB97M-V": 7.2, "PBE0-D3(BJ)": 11.5, "r²SCAN-D4": 5.0, "LC-ωPBE-D3(BJ)": 13.9}}, {"form": "[Cd(C₃H₄N₂)(H₂O)₄]²⁺", "spin": "singlet", "shape": "trigonal bipyramidal", "donors": {"ring N of C₃H₄N₂": 1, "H₂O": 4}, "the_ligands'_movable_protons_are_on": {"ring N": 1}, "free_energy_above_it_with_no_outer_waters_kJ_per_mol": {"ωB97M-V": 7.6, "PBE0-D3(BJ)": 5.1, "r²SCAN-D4": 11.3, "LC-ωPBE-D3(BJ)": 3.5}}], "B3LYP-D4_harmonic_wavenumbers_cm⁻¹": "28 34 40 48 57 64 66 69 77 82 90 106 109 115 134 158 166 177 213 246 262 263 296 356 387 389 406 408 439 482 492 506 518 610 647 708 782 891 922 935 954 1048 1064 1138 1200 1287 1397 1439 1515 1562 1568 1572 1572 1573 1575 3258 3268 3280 3540 3748 3750 3751 3751 3752 3824 3826 3827 3829 3830", "B3LYP-D4_atoms_Å": "Cd 0.000 0.000 0.000; C -0.332 -2.266 2.407; C 0.142 -3.545 2.753; C 1.009 -3.894 1.723; N 1.018 -2.867 0.850; N 0.210 -1.870 1.249; H -1.032 -1.618 2.933; H -0.111 -4.134 3.631; H 1.610 -4.785 1.549; O -1.536 1.108 1.385; O 1.554 -1.127 -1.451; O 1.752 1.138 1.107; O -1.815 -0.847 -1.252; O -0.043 1.786 -1.503; H 1.535 -2.766 -0.025; H -2.341 1.371 0.910; H -1.175 1.934 1.747; H 1.213 -1.282 -2.347; H 2.389 -0.648 -1.575; H 2.329 0.522 1.588; H 2.341 1.611 0.497; H -1.775 -1.813 -1.341; H -1.837 -0.509 -2.163; H 0.702 1.759 -2.125; H 0.035 2.645 -1.054", "forms_compared_with_outer_waters": {"about": "Each is from its own search, and as DFT left it. Their free energies are by ωB97M-V and the learned potential's vibrations, and are unsure by about 10 kJ/mol. ", "forms": [{"form": "[Cd(C₃H₄N₂)(H₂O)₅]²⁺", "spin": "singlet", "shape": "octahedral", "donors": {"ring N of C₃H₄N₂": 1, "H₂O": 5}, "the_ligands'_movable_protons_are_on": {"ring N": 1}, "free_energy_kJ_per_mol": 0}, {"form": "[Cd(C₃H₄N₂)(H₂O)₆]²⁺", "spin": "singlet", "shape": "pentagonal bipyramidal", "donors": {"ring N of C₃H₄N₂": 1, "H₂O": 6}, "the_ligands'_movable_protons_are_on": {"ring N": 1}, "free_energy_kJ_per_mol": 14}]}, "its_clusters_with_outer_waters": [{"hydrogen_bonds_given_to_the_outer_waters": 11, "hydrogen_bonds_taken_from_them": 5, "ωB97M-V_charge_on_them_e": 0.47, "B3LYP-D4_bonds_to_the_centre_Å": {"ring N of C₃H₄N₂": [2.301], "H₂O": [2.345, 2.346, 2.373, 2.39, 2.405]}, "ωB97M-V_chemical_potential_less_that_with_no_outer_waters_kJ_per_mol": -20.2}], "the_first_cluster's_B3LYP-D4_atoms_Å": "Cd 0.000 0.000 0.000; C -1.614 -1.473 2.445; C -1.626 -2.588 3.303; C -0.547 -3.362 2.888; N 0.036 -2.715 1.860; N -0.602 -1.567 1.574; H -2.283 -0.616 2.417; H -2.322 -2.801 4.110; H -0.159 -4.315 3.242; O -0.893 1.725 1.418; O 1.039 -1.467 -1.507; O 2.011 0.533 1.082; O -2.216 -0.294 -0.846; O 0.265 1.665 -1.671; H 0.845 -3.021 1.289; H -1.873 1.596 1.465; H -0.507 1.523 2.303; H 0.448 -1.683 -2.272; H 1.877 -1.096 -1.885; H 2.743 -0.107 0.866; H 2.335 1.430 0.821; H -2.322 -1.276 -0.936; H -2.212 0.051 -1.768; H 1.193 1.737 -2.002; H 0.111 2.530 -1.215; O -2.219 -2.975 -1.309; H -1.694 -2.805 -2.124; H -1.595 -3.381 -0.688; O 3.453 -0.498 -2.266; H 3.915 -0.805 -3.060; H 3.365 0.485 -2.351; O -1.596 0.632 -3.357; H -2.040 1.233 -3.973; H -0.894 1.154 -2.896; O 2.129 -3.344 0.110; H 2.272 -4.233 -0.247; H 1.705 -2.814 -0.610; O -0.772 -1.973 -3.459; H -0.530 -2.330 -4.326; H -1.104 -1.055 -3.613; O 3.941 -1.224 0.372; H 3.446 -2.072 0.387; H 3.934 -0.978 -0.580; O 2.698 3.064 0.274; H 3.268 3.648 0.796; H 1.803 3.493 0.239; O 0.727 0.963 3.509; H 0.410 0.123 3.875; H 1.308 0.706 2.756; O 2.912 2.134 -2.254; H 3.009 2.575 -1.373; H 3.163 2.789 -2.923; O 0.116 3.794 0.000; H -0.347 4.664 0.001; H -0.346 3.205 0.643; O -1.087 6.273 -0.053; H -1.316 6.610 0.828; H -1.923 6.295 -0.546; O -3.530 1.146 1.087; H -3.220 0.608 0.320; H -4.055 1.864 0.704"}], "run_times": ["a search by a learned potential (OrbMol-v2, with a cheap continuum), with single points by B3LYP-D4 in C-PCM water in PySCF, 4 runs (3 to 31 atoms): 18 to 899 s each on 8 vCPUs (AMD EPYC).", "relaxation of the likeliest forms by B3LYP-D4 in C-PCM water, in PySCF, 4 runs (16 to 25 atoms): 116 to 539 s each on 8 vCPUs (AMD EPYC, Intel Xeon).", "a search by a learned potential (OrbMol-v2, with a cheap continuum), with single points and forces by B3LYP-D4 in C-PCM water in PySCF, 3 runs (25 to 31 atoms): 228 to 811 s each on 8 vCPUs (AMD EPYC, Intel Xeon).", "relaxation of the likeliest forms by B3LYP-D4 in C-PCM water, in PySCF, 2 runs (3 to 9 atoms): 17 to 26 s each on 4 vCPUs (AMD EPYC).", "vibrations by B3LYP-D4 in C-PCM water, in PySCF, 2 runs (3 to 9 atoms): 5 to 80 s each on 4 vCPUs (AMD EPYC, Intel Xeon).", "def2-TZVPD single points in PySCF, in four functionals in SMD water, and in ωB97M-V also in C-PCM and a vacuum, 11 runs (3 to 28 atoms): 11 to 1,099 s each on 4 vCPUs (AMD EPYC, Intel Xeon).", "vibrations by B3LYP-D4 in C-PCM water, in PySCF, 7 runs (16 to 28 atoms): 158 to 1,129 s each on 16 vCPUs (AMD EPYC, Intel Xeon).", "a search of outer waters by a learned potential (OrbMol-v2, with a cheap continuum), 9 runs (45 to 64 atoms): 699 to 1,281 s each on 32 vCPUs (AMD EPYC, Intel Xeon).", "relaxation with outer waters by B3LYP-D4 in C-PCM water, in PySCF, 8 runs (45 to 61 atoms): 387 to 918 s each on 16 vCPUs (AMD EPYC, Intel Xeon).", "def2-TZVPD single points in PySCF, in three functionals in SMD water, 4 runs (58 to 64 atoms): 701 to 983 s each on 32 vCPUs (AMD EPYC).", "def2-TZVPD single points in PySCF, in three functionals in SMD water, 5 runs (45 to 55 atoms): 629 to 1,082 s each on 16 vCPUs (AMD EPYC).", "vibrations with outer waters by B3LYP-D4 in C-PCM water, in PySCF, 10 runs (45 to 61 atoms): 1,292 to 2,785 s each on 32 vCPUs (AMD EPYC, Intel Xeon).", "relaxation of the likeliest forms by B3LYP-D4 in C-PCM water, in PySCF (31 atoms): 1,287 s on 16 vCPUs (AMD EPYC).", "relaxation with outer waters by B3LYP-D4 in C-PCM water, in PySCF (64 atoms): 803 s on 32 vCPUs (AMD EPYC)."]}